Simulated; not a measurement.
{"material": "CaZrO₃/PbHf₀.₂₅Sn₀.₇₅O₃ on La₀.₅Bi₀.₅ScO₃(001)", "family": "junctions of perovskite oxides", "design": {"substrate": "La0.5Bi0.5ScO3", "face": "001", "first": "CaZrO3", "second": "PbHf0.25Sn0.75O3"}, "junction": "CaZrO₃/PbHf₀.₂₅Sn₀.₇₅O₃ on La₀.₅Bi₀.₅ScO₃(001)", "structure": "perovskite", "substrate": "La₀.₅Bi₀.₅ScO₃", "face": "(001)", "method": {"program": "dft", "version": "0.2.0 for most permittivities and relaxations of superlattices", "settings": "PAW at 520 eV. Each layer is relaxed in r²SCAN as a strained bulk crystal. Its band edges are those of a dielectric-dependent hybrid, which is PBE0 with its share of exact exchange set once to the inverse of the layer's electronic permittivity in r²SCAN. r²SCAN adds the shifts from a finer k-mesh and from spin–orbit coupling. The potentials at the atoms of an r²SCAN superlattice line up the two layers, whose middles are held while the interfaces relax, and the barriers are the mean of its two interfaces'."}, "check_against_measurements": {"summary": "The barrier for holes was compared with five measured junctions (Schafranek et al., 2011; Treske et al., 2015; Baniecki et al., 2017; Kim et al., 2019; Hoffmann et al., 2026), which are too few for a verdict. Two of the five are photoemission values that their authors think 0.3 and 0.4 eV too small, and two more junctions were left out since laboratories disagree. Its mean error was 0.58 eV in a value, more than the measured values' mean size of 0.34 eV, and 0.43 eV in a change between two junctions, which beats predicting no change (0.73 eV) only through one of the five. Two barriers calculated as 1.1 eV were measured as 0.16 and 0.30 eV, and one calculated as −0.54 eV as 0.15 eV. HSE06, which hadn't been chosen beforehand, did better on the same five, with 0.37 eV in a value and 0.16 eV in a change. The barrier for electrons did worse than predicting no change, with a mean error of 1.2 eV on six junctions, whose values were derived from valence offsets and gaps, or from tunnelling fits that their authors call underestimates (Kim et al., 2017 and 2019; Cho et al., 2021). Alloys and the gaps are unchecked.", "properties": {"barrier for holes": {"bar": "missed, with too few cases, an error in a change of 0.43 eV, against a bar of 0.35 and 0.73 for predicting no change, and an error in a value of 0.58 eV, against a bar of 0.17", "least_change_taken_as_resolved": "0.75 eV"}}, "failed": {"barrier for electrons": "an error in a change of 0.83 eV, against a bar of 0.13 and 0.27 for predicting no change"}}, "warnings": "An alloy is one small ordered cell, the interfaces are undoped, and the atoms don't vibrate. Whether a layer could be grown, or would relax its strain, separate or take another structure, is untested. Each bulk layer keeps a centre of inversion, so a ferroelectric is calculated unpolarised. The superlattice's free planes can polarise. In five junctions with a titanate, barring their moves in the plane changed the r²SCAN line-up by up to 0.05 eV. Relaxed in the DFT code's r²SCAN, eleven alloys' lattice constants lay from 0.1% below to 0.8% above the interpolated ones, so an alloy's strains can be out by that much. Two B cations in equal amounts are in rock-salt order, whose gap may be far from a random alloy's. The layers share an AO plane at one interface and a BO₂ plane at the other, and the barriers are the mean of the two. Those planes leave no charge even where the cations' valences differ, so any electron gas is left out.", "definitions": "The barrier for electrons is the second layer's conduction edge less the first's, and that for holes is the first's valence edge less the second's. Of the four methods, the last is the result, and the only one that the check against measurements speaks of. The substrate only sets the lattice in the plane. Strain is positive under tension, against a lattice that in an alloy is interpolated linearly between calculated ones.", "barriers_from_the_first_layer_into_the_second_eV": {"r²SCAN": {"electrons": -1.133, "holes": -0.343}, "HSE06": {"electrons": -1.356, "holes": -0.572}, "dielectric-dependent hybrid": {"electrons": -1.512, "holes": -0.836}, "that hybrid with spin–orbit coupling": {"electrons": -1.85, "holes": -0.818}}, "calculated_alignment": "straddling (type I)", "layers": [{"material": "CaZrO₃", "is_an_ordered_model_of_an_alloy": false, "strains_along_the_cell_vectors_in_the_plane_percent": [0.78, 0.78], "principal_strains_in_the_plane_percent": [0.78, 0.78], "strain_along_the_growth_percent": -0.49, "mean_bonds_A": {"Zr–O": 2.105}, "mean_B_O_B_angles_degrees": {"in the plane": 146.9, "across the plane": 143.7}, "electronic_permittivity_r2scan": 4.26, "share_of_exact_exchange": 0.235, "orbitals_of_the_edges_r2scan": {"valence": {"O 2p": 0.99, "Zr 4p": 0.009}, "conduction": {"O 2p": 0.03, "Zr 4d": 0.97}}, "gap_eV": {"r²SCAN": 4.453, "HSE06": 5.513, "dielectric-dependent hybrid": 6.121, "that hybrid with spin–orbit coupling": 6.11}, "structure_before_relaxing_A": {"symbols": ["O", "O", "O", "O", "O", "O", "O", "O", "O", "O", "O", "O", "Zr", "Zr", "Zr", "Zr", "Ca", "Ca", "Ca", "Ca"], "cell": [[5.715, 0.0, 0.0], [0.0, 5.715, 0.0], [0.0, 0.0, 7.982895]], "positions": [[1.285875, 1.571625, -0.199573], [4.143375, 1.285875, 0.199573], [1.571625, 4.429125, -0.199573], [4.429125, 4.143375, 0.199573], [0.28575, 0.0, 1.995724], [2.57175, 2.8575, 1.995724], [1.285875, 1.571625, 4.19102], [4.143375, 1.285875, 3.791875], [1.571625, 4.429125, 4.19102], [4.429125, 4.143375, 3.791875], [-0.28575, 0.0, 5.987171], [3.14325, 2.8575, 5.987171], [0.0, 0.0, 0.0], [2.8575, 2.8575, 0.0], [0.0, 0.0, 3.991447], [2.8575, 2.8575, 3.991447], [2.8575, 0.0, 1.995724], [0.0, 2.8575, 1.995724], [2.8575, 0.0, 5.987171], [0.0, 2.8575, 5.987171]]}, "structure_after_relaxing_A": {"symbols": ["O", "O", "O", "O", "O", "O", "O", "O", "O", "O", "O", "O", "Zr", "Zr", "Zr", "Zr", "Ca", "Ca", "Ca", "Ca"], "cell": [[5.715, 0.0, 0.0], [0.0, 5.715, 0.0], [0.0, 0.0, 7.981044]], "positions": [[1.146812, 1.710034, 7.532622], [4.004312, 1.147466, 0.448422], [1.710688, 4.567534, 7.532622], [4.568188, 4.004966, 0.448422], [0.611682, 0.23274, 1.995261], [2.245818, 3.09024, 1.995261], [1.146812, 1.710034, 4.438944], [4.004312, 1.147466, 3.5421], [1.710688, 4.567534, 4.438944], [4.568188, 4.004966, 3.5421], [5.103318, -0.23274, 5.985783], [3.469182, 2.62476, 5.985783], [0.0, -0.0, -0.0], [2.8575, 2.8575, -0.0], [-0.0, 0.0, 3.990522], [2.8575, 2.8575, 3.990522], [2.918413, -0.260375, 1.995261], [-0.060913, 2.597125, 1.995261], [2.796587, 0.260375, 5.985783], [0.060913, 3.117875, 5.985783]]}}, {"material": "PbHf₀.₂₅Sn₀.₇₅O₃", "is_an_ordered_model_of_an_alloy": true, "strains_along_the_cell_vectors_in_the_plane_percent": [-1.0, -1.0], "principal_strains_in_the_plane_percent": [-1.0, -1.0], "strain_along_the_growth_percent": 1.23, "mean_bonds_A": {"Hf–O": 2.073, "Sn–O": 2.062}, "mean_B_O_B_angles_degrees": {"in the plane": 159.3, "across the plane": 164.3}, "electronic_permittivity_r2scan": 5.56, "share_of_exact_exchange": 0.18, "orbitals_of_the_edges_r2scan": {"valence": {"O 2s": 0.006, "O 2p": 0.709, "Sn 5p": 0.01, "Pb 6s": 0.265, "Pb 6p": 0.008}, "conduction": {"O 2s": 0.137, "O 2p": 0.061, "Hf 5d": 0.015, "Pb 6p": 0.782}}, "gap_eV": {"r²SCAN": 2.977, "HSE06": 3.585, "dielectric-dependent hybrid": 3.774, "that hybrid with spin–orbit coupling": 3.443}, "structure_before_relaxing_A": {"symbols": ["O", "O", "O", "O", "O", "O", "O", "O", "O", "O", "O", "O", "Hf", "Sn", "Sn", "Sn", "Pb", "Pb", "Pb", "Pb"], "cell": [[5.715, 0.0, 0.0], [0.0, 5.715, 0.0], [0.0, 0.0, 8.213612]], "positions": [[1.285875, 1.571625, -0.205347], [4.143375, 1.285875, 0.205347], [1.571625, 4.429125, -0.205347], [4.429125, 4.143375, 0.205347], [0.285741, 0.0, 2.053403], [2.571759, 2.8575, 2.053403], [1.571625, 1.285875, 4.312153], [4.429125, 1.571625, 3.901459], [1.285875, 4.143375, 4.312153], [4.143375, 4.429125, 3.901459], [-0.285741, 0.0, 6.160209], [3.143241, 2.8575, 6.160209], [0.0, 0.0, 0.0], [2.8575, 2.8575, 0.0], [0.0, 0.0, 4.106806], [2.8575, 2.8575, 4.106806], [2.8575, 0.0, 2.053403], [0.0, 2.8575, 2.053403], [2.8575, 0.0, 6.160209], [0.0, 2.8575, 6.160209]]}, "structure_after_relaxing_A": {"symbols": ["O", "O", "O", "O", "O", "O", "O", "O", "O", "O", "O", "O", "Hf", "Sn", "Sn", "Sn", "Pb", "Pb", "Pb", "Pb"], "cell": [[5.715, 0.0, 0.0], [0.0, 5.715, 0.0], [0.039869, -0.042208, 8.264611]], "positions": [[1.276419, 1.594298, 8.06379], [4.055845, 1.216637, 0.00309], [1.699023, 4.456155, 8.261521], [4.47845, 4.078494, 0.200821], [0.194373, 0.164447, 2.084861], [2.642965, 2.627377, 2.081574], [1.708105, 1.151435, 4.345976], [4.585894, 1.689458, 4.127983], [1.168975, 3.983334, 4.136628], [4.046763, 4.521357, 3.918635], [5.560495, -0.206655, 6.17975], [3.111904, 3.045415, 6.183037], [-0.0, -0.0, -0.0], [2.8575, 2.8575, -0.0], [0.019934, -0.021104, 4.132305], [2.877434, 2.836396, 4.132305], [2.817264, 0.055088, 2.038674], [0.069479, 2.808687, 2.109703], [2.937605, -0.097296, 6.225937], [-0.02961, 2.864105, 6.154908]]}}], "superlattice": {"thicknesses_A": {"CaZrO₃": 21.9, "PbHf₀.₂₅Sn₀.₇₅O₃": 26.9}, "atoms_held": [1, 3, 6, 8, 11, 14, 17, 20, 23, 26, 29, 31, 34, 36, 39, 42, 45, 48, 51, 53, 56, 59, 63, 66, 70, 73, 76, 79, 82, 85, 89, 92, 95, 98, 102, 105, 108, 111, 115, 118], "structure_before_relaxing_A": {"symbols": ["O", "O", "O", "O", "O", "O", "O", "O", "O", "O", "O", "O", "O", "O", "O", "O", "O", "O", "O", "O", "O", "O", "O", "O", "O", "O", "O", "O", "O", "O", "O", "O", "O", "Zr", "Zr", "Zr", "Zr", "Zr", "Zr", "Zr", "Zr", "Zr", "Zr", "Zr", "Ca", "Ca", "Ca", "Ca", "Ca", "Ca", "Ca", "Ca", "Ca", "Ca", "Ca", "O", "O", "O", "O", "O", "O", "O", "O", "O", "O", "O", "O", "O", "O", "O", "O", "O", "O", "O", "O", "O", "O", "O", "O", "O", "O", "O", "O", "O", "O", "O", "O", "O", "O", "O", "O", "O", "O", "O", "Hf", "Hf", "Hf", "Sn", "Sn", "Sn", "Sn", "Sn", "Sn", "Sn", "Sn", "Sn", "Sn", "Pb", "Pb", "Pb", "Pb", "Pb", "Pb", "Pb", "Pb", "Pb", "Pb", "Pb", "Pb", "Pb"], "cell": [[5.715, 0.0, 0.0], [0.0, 5.715, 0.0], [0.129574, -0.137176, 48.807857]], "positions": [[1.276386, 1.572858, 48.359435], [1.146812, 1.710034, 7.532622], [1.146812, 1.710034, 15.513666], [4.004312, 1.147466, 8.429466], [4.004312, 1.147466, 16.41051], [1.840262, 4.430358, 48.359435], [1.710688, 4.567534, 7.532622], [1.710688, 4.567534, 15.513666], [4.568188, 4.004966, 8.429466], [4.568188, 4.004966, 16.41051], [0.611682, 0.23274, 1.995261], [0.611682, 0.23274, 9.976305], [0.611682, 0.23274, 17.957349], [2.245818, 3.09024, 1.995261], [2.245818, 3.09024, 9.976305], [2.245818, 3.09024, 17.957349], [1.146812, 1.710034, 4.438944], [1.146812, 1.710034, 12.419988], [1.146812, 1.710034, 20.401032], [4.004312, 1.147466, 3.5421], [4.004312, 1.147466, 11.523144], [4.004312, 1.147466, 19.504188], [1.710688, 4.567534, 4.438944], [1.710688, 4.567534, 12.419988], [1.710688, 4.567534, 20.401032], [4.568188, 4.004966, 3.5421], [4.568188, 4.004966, 11.523144], [4.568188, 4.004966, 19.504188], [5.103318, 5.48226, 5.985783], [5.103318, 5.48226, 13.966827], [3.469182, 2.62476, 5.985783], [3.469182, 2.62476, 13.966827], [3.469182, 2.62476, 21.947871], [-0.0, -0.0, -0.0], [5.715, -0.0, 7.981044], [5.715, -0.0, 15.962088], [2.8575, 2.8575, 7.981044], [2.8575, 2.8575, 15.962088], [5.715, -0.0, 3.990522], [5.715, -0.0, 11.971566], [5.715, -0.0, 19.95261], [2.8575, 2.8575, 3.990522], [2.8575, 2.8575, 11.971566], [2.8575, 2.8575, 19.95261], [2.918413, 5.454625, 1.995261], [2.918413, 5.454625, 9.976305], [2.918413, 5.454625, 17.957349], [5.654087, 2.597125, 1.995261], [5.654087, 2.597125, 9.976305], [5.654087, 2.597125, 17.957349], [2.796587, 0.260375, 5.985783], [2.796587, 0.260375, 13.966827], [0.060913, 3.117875, 5.985783], [0.060913, 3.117875, 13.966827], [0.060913, 3.117875, 21.947871], [1.246517, 1.625954, 23.813203], [1.286386, 1.583746, 32.077814], [1.326255, 1.541538, 40.342425], [4.065812, 1.206085, 24.017114], [4.105681, 1.163877, 32.281725], [4.14555, 1.121669, 40.546336], [4.055845, 1.216637, 0.00309], [1.669121, 4.487811, 24.010934], [1.70899, 4.445603, 32.275545], [1.748859, 4.403395, 40.540156], [4.488417, 4.067942, 24.214845], [4.528286, 4.025734, 32.479456], [4.568155, 3.983526, 40.744067], [4.47845, 4.078494, 0.200821], [0.20434, 0.153895, 26.098885], [0.244209, 0.111687, 34.363496], [0.284078, 0.069479, 42.628107], [2.652932, 2.616825, 26.095598], [2.692801, 2.574617, 34.360209], [2.73267, 2.532409, 42.62482], [1.718072, 1.140883, 28.36], [1.757941, 1.098675, 36.624611], [1.79781, 1.056467, 44.889222], [4.595861, 1.678906, 28.142007], [4.63573, 1.636698, 36.406618], [4.675599, 1.59449, 44.671229], [1.178942, 3.972782, 28.150652], [1.218811, 3.930574, 36.415263], [1.25868, 3.888366, 44.679874], [4.05673, 4.510805, 27.932659], [4.096599, 4.468597, 36.19727], [4.136468, 4.426389, 44.461881], [5.530593, 5.540001, 21.929163], [5.570462, 5.497793, 30.193774], [5.610331, 5.455585, 38.458385], [5.6502, 5.413377, 46.722996], [3.121871, 3.034863, 30.197061], [3.16174, 2.992655, 38.461672], [3.201609, 2.950447, 46.726283], [5.724967, -0.010552, 24.014024], [5.764836, -0.05276, 32.278635], [5.804705, -0.094968, 40.543246], [2.867467, 2.846948, 24.014024], [2.907336, 2.80474, 32.278635], [2.947205, 2.762532, 40.543246], [2.8575, 2.8575, 0.0], [5.744901, -0.031656, 28.146329], [5.78477, -0.073864, 36.41094], [5.824639, -0.116072, 44.675551], [2.887401, 2.825844, 28.146329], [2.92727, 2.783636, 36.41094], [2.967139, 2.741428, 44.675551], [2.827231, 0.044536, 26.052698], [2.8671, 0.002328, 34.317309], [2.906969, -0.03988, 42.58192], [0.079446, 2.798135, 26.123727], [0.119315, 2.755927, 34.388338], [0.159184, 2.713719, 42.652949], [2.907703, 5.64936, 21.97535], [2.947572, 5.607152, 30.239961], [2.987441, 5.564944, 38.504572], [3.02731, 5.522736, 46.769183], [5.695357, 2.853553, 30.168932], [5.735226, 2.811345, 38.433543], [5.775095, 2.769137, 46.698154]]}, "structure_after_relaxing_A": {"symbols": ["O", "O", "O", "O", "O", "O", "O", "O", "O", "O", "O", "O", "O", "O", "O", "O", "O", "O", "O", "O", "O", "O", "O", "O", "O", "O", "O", "O", "O", "O", "O", "O", "O", "Zr", "Zr", "Zr", "Zr", "Zr", "Zr", "Zr", "Zr", "Zr", "Zr", "Zr", "Ca", "Ca", "Ca", "Ca", "Ca", "Ca", "Ca", "Ca", "Ca", "Ca", "Ca", "O", "O", "O", "O", "O", "O", "O", "O", "O", "O", "O", "O", "O", "O", "O", "O", "O", "O", "O", "O", "O", "O", "O", "O", "O", "O", "O", "O", "O", "O", "O", "O", "O", "O", "O", "O", "O", "O", "O", "Hf", "Hf", "Hf", "Sn", "Sn", "Sn", "Sn", "Sn", "Sn", "Sn", "Sn", "Sn", "Sn", "Pb", "Pb", "Pb", "Pb", "Pb", "Pb", "Pb", "Pb", "Pb", "Pb", "Pb", "Pb", "Pb"], "cell": [[5.715, 0.0, 0.0], [0.0, 5.715, 0.0], [0.129574, -0.137176, 48.807857]], "positions": [[1.273602, 1.598351, 48.54683], [1.146812, 1.710034, 7.532622], [1.152323, 1.704319, 15.49327], [4.004312, 1.147466, 8.429466], [3.99853, 1.143391, 16.410352], [1.856201, 4.447205, 48.585326], [1.710688, 4.567534, 7.532622], [1.705335, 4.563858, 15.520226], [4.568188, 4.004966, 8.429466], [4.566116, 4.009142, 16.420543], [0.545191, 0.218432, 1.999], [0.611682, 0.23274, 9.976305], [0.610915, 0.265001, 17.950062], [2.284571, 3.059096, 2.000493], [2.245818, 3.09024, 9.976305], [2.251117, 3.067664, 17.953095], [1.14613, 1.689376, 4.436956], [1.146812, 1.710034, 12.419988], [1.043835, 1.822978, 20.364282], [3.972169, 1.109148, 3.541643], [4.004312, 1.147466, 11.523144], [4.009807, 1.188668, 19.510716], [1.700591, 4.549452, 4.424977], [1.710688, 4.567534, 12.419988], [1.729009, 4.614533, 20.22322], [4.591976, 3.965299, 3.552233], [4.568188, 4.004966, 11.523144], [4.524214, 4.068528, 19.525532], [5.091613, 5.475189, 5.988992], [5.103318, 5.48226, 13.966827], [3.471944, 2.61533, 5.985118], [3.469182, 2.62476, 13.966827], [3.360545, 2.917658, 21.989241], [0.017115, -0.022539, 0.018452], [5.715, 0.0, 7.981044], [5.711095, 0.011252, 15.957347], [2.8575, 2.8575, 7.981044], [2.85825, 2.854396, 15.959897], [5.68997, -0.006607, 4.003022], [5.715, 0.0, 11.971566], [5.725532, 0.017367, 19.921006], [2.865954, 2.849339, 3.994877], [2.8575, 2.8575, 11.971566], [2.819393, 2.831123, 19.947619], [2.873422, 5.461647, 1.94514], [2.918413, 5.454625, 9.976305], [2.913672, 5.433816, 17.972909], [5.665119, 2.60319, 1.953484], [5.654087, 2.597125, 9.976305], [5.645235, 2.629596, 17.99524], [2.7824, 0.25682, 5.973626], [2.796587, 0.260375, 13.966827], [0.063653, 3.111734, 5.975625], [0.060913, 3.117875, 13.966827], [0.018275, 3.08516, 22.078506], [1.210437, 1.689246, 23.695113], [1.286386, 1.583746, 32.077814], [1.325637, 1.554672, 40.350775], [4.07921, 1.217571, 24.218691], [4.105681, 1.163877, 32.281725], [4.151679, 1.132044, 40.57002], [4.022671, 1.216994, 0.349256], [1.642195, 4.464298, 23.802033], [1.70899, 4.445603, 32.275545], [1.764631, 4.423507, 40.51565], [4.526288, 4.063957, 24.282896], [4.528286, 4.025734, 32.479456], [4.577731, 3.986566, 40.740568], [4.493486, 4.056741, 0.386368], [0.303267, 0.03447, 26.108479], [0.244209, 0.111687, 34.363496], [0.318924, 0.033899, 42.625845], [2.582827, 2.706315, 26.088426], [2.692801, 2.574617, 34.360209], [2.709856, 2.582805, 42.627196], [1.731172, 1.13548, 28.360075], [1.757941, 1.098675, 36.624611], [1.763018, 1.113165, 44.89847], [4.568901, 1.647854, 28.084246], [4.63573, 1.636698, 36.406618], [4.664737, 1.599093, 44.551764], [1.185589, 3.974839, 28.238535], [1.218811, 3.930574, 36.415263], [1.309037, 3.951088, 44.759405], [4.081979, 4.489646, 27.926132], [4.096599, 4.468597, 36.19727], [4.143912, 4.434661, 44.470791], [5.383345, 5.486506, 21.998572], [5.55468, 5.519521, 30.196421], [5.610331, 5.455585, 38.458385], [5.55733, 5.606812, 46.71828], [3.142364, 3.012938, 30.197326], [3.16174, 2.992655, 38.461672], [3.296504, 2.80744, 46.753016], [5.71697, 0.036376, 24.022821], [5.764836, -0.05276, 32.278635], [5.810864, -0.088414, 40.544137], [2.895503, 2.861304, 24.006153], [2.907336, 2.80474, 32.278635], [2.949587, 2.77353, 40.546884], [2.822801, 2.85292, 0.025147], [5.760246, -0.028621, 28.149769], [5.78477, -0.073864, 36.41094], [5.815512, -0.103515, 44.674443], [2.879384, 2.828422, 28.143945], [2.92727, 2.783636, 36.41094], [2.98345, 2.759042, 44.685272], [2.853018, 0.049982, 26.111216], [2.8671, 0.002328, 34.317309], [2.908778, -0.022713, 42.585125], [0.051825, 2.882063, 26.121255], [0.119315, 2.755927, 34.388338], [0.166979, 2.736288, 42.642456], [2.856677, 5.748221, 22.015188], [2.951521, 5.609614, 30.245937], [2.987441, 5.564944, 38.504572], [3.004833, 5.572499, 46.72732], [5.688921, 2.851537, 30.175476], [5.735226, 2.811345, 38.433543], [5.812733, 2.683623, 46.676763]]}}, "run_times": ["r²SCAN relaxation of a strained layer in the DFT code, 4 runs (20 atoms): 54 to 132 s each on 16 vCPUs (AMD EPYC, Intel Xeon).", "r²SCAN bands and permittivity of a strained layer in the DFT code, 2 runs (20 atoms): 99 to 279 s each on 16 vCPUs (Intel Xeon).", "r²SCAN, HSE06, dielectric-dependent hybrid and spin–orbit levels of a strained layer in the DFT code, 2 runs (20 atoms): 298 to 327 s each on 16 vCPUs (Intel Xeon).", "r²SCAN relaxation of the superlattice (120 atoms): 436 s on 16 vCPUs (Intel Xeon)."]}